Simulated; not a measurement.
{"formula": "NaNbS2", "space_group": "P6_3/mmc", "property": "lattice thermal conductivity", "of": {"temperature_K": 300}, "method": {"name": "the phonons' Boltzmann equation with three-phonon, four-phonon and isotope scattering, and wave-like tunnelling between branches, on forces from r²SCAN", "program": "The DFT code, phono3py 4.13 and FourPhonon 1.3, with our own scripts for the force constants", "known_error": "In our test of r²SCAN near 300 K on 44 crystals that are bonded in three dimensions, it lay typically 13% above single crystals' measured values and 50% above polycrystals', and one in ten was off by a factor of 2."}, "notes": ["The conductivity is a mean over directions, for the perfect lattice as it is at 0 K, whether or not that survives to this temperature.", "The force constants were fitted to the forces in 78 randomly displaced supercells, with Born charges found by perturbation theory with r²SCAN.", "The strongest bonds set the cubic forces' share, which says little of a loosely held atom.", "The carriers' medians are weighted by the heat that each mode carries, and that of the free path needn't be the product of the other two. These medians follow whichever modes still carry the heat, so more scattering can raise them.", "The carriers' speed along a direction is only its part that way, and the figures that name no direction are of the mean.", "Branches are counted from the lowest at each wavevector.", "The phonons' mesh has 1,445 wavevectors, and a listed mode's share of the heat is that of all its equivalent wavevectors together. The modes nearest Γ also stand for the longer waves that the mesh misses, so their shares, and those of the lowest frequencies, depend on the mesh.", "Tunnelling between branches is in the conductivity, and is left out of the shares of the heat and of the medians.", "The grains' walls are taken to scatter every phonon. The values by axis within one grain include tunnelling.", "The crystal is taken as perfectly ordered, and any mixing of its elements on one kind of site, as in a solid solution, would usually lower the conductivity, and greatly if their masses differ widely.", "Wavevectors q are in the reciprocal axes of the conventional cell."], "structure": {"cell": {"a": 3.416, "c": 14.148}, "sites": [["Na", "2a", 0, 0, 0], ["Nb", "2b", 0, 0, 0.25], ["S", "4f", "1/3", "2/3", 0.1402]], "relaxed_in": "r²SCAN", "starting_structure": "a measured one from the Crystallography Open Database"}, "values": {"conductivity_W_per_m_K": 14, "conductivity_by_axis_W_per_m_K": {"a": 19, "b": 19, "c": 4.7}, "isotopically_pure_conductivity_W_per_m_K": 14, "conductivity_in_100_nm_grains_W_per_m_K": 9.1, "conductivity_by_axis_within_one_100_nm_grain_W_per_m_K": {"a": 12, "b": 12, "c": 3.1}, "frequency_below_which_heat_is_carried_in_100_nm_grains_cm-1": {"50%": 119, "90%": 185}, "percent_of_heat_by_the_lowest_three_branches_in_100_nm_grains": 49, "lattice_thermal_diffusivity_mm2_per_s": 7.0, "isochoric_heat_capacity_MJ_per_m3_K": 2.04, "heat_carriers": {"median_free_path_nm": 37, "median_speed_km_per_s": 3.2, "median_lifetime_ps": 11, "percent_of_heat_capacity_that_carries_half_the_heat": 3.0}, "heat_carriers_along_the_best_direction": {"median_speed_km_per_s": 2.8, "median_lifetime_ps": 11, "percent_of_heat_capacity_that_carries_half_the_heat": 2.0}, "heat_carriers_along_the_worst_direction": {"median_speed_km_per_s": 1.7, "median_lifetime_ps": 14, "percent_of_heat_capacity_that_carries_half_the_heat": 0.64}, "frequency_below_which_heat_is_carried_cm-1": {"50%": 102, "90%": 168}, "percent_of_heat_by_frequency_cm-1": {"0 to 40": 7, "40 to 60": 15, "60 to 80": 11, "80 to 100": 15, "100 to 120": 16, "120 to 140": 12, "140 to 160": 10, "160 to 180": 6, "180 to 200": 2, "over 200": 5}, "percent_of_heat_by_branch": {"1": 14, "2": 23, "3": 19, "4": 14, "5": 12, "6": 7, "7 to 24": 12}, "modes_that_carry_the_most_heat": [{"branch": 3, "at": "q = (1/17, 0, 0)", "equivalent_wavevectors": 6, "frequency_cm-1": 43, "speed_km_per_s": 6.3, "lifetime_ps": 110, "percent_of_heat": 7.2}, {"branch": 2, "at": "q = (1/17, 0, 0)", "equivalent_wavevectors": 6, "frequency_cm-1": 25, "speed_km_per_s": 3.7, "lifetime_ps": 140, "percent_of_heat": 3.3}, {"branch": 4, "at": "q = (2/17, 0, 0)", "equivalent_wavevectors": 6, "frequency_cm-1": 83, "speed_km_per_s": 5.9, "lifetime_ps": 47, "percent_of_heat": 1.7}, {"branch": 5, "at": "q = (2/17, 0, 1/5)", "equivalent_wavevectors": 12, "frequency_cm-1": 86, "speed_km_per_s": 5.7, "lifetime_ps": 26, "percent_of_heat": 1.7}, {"branch": 3, "at": "q = (1/17, 0, 1/5)", "equivalent_wavevectors": 12, "frequency_cm-1": 48, "speed_km_per_s": 5.9, "lifetime_ps": 18, "percent_of_heat": 1.7}, {"branch": 5, "at": "q = (2/17, 1/17, 1/5)", "equivalent_wavevectors": 24, "frequency_cm-1": 109, "speed_km_per_s": 5.1, "lifetime_ps": 16, "percent_of_heat": 1.6}, {"branch": 4, "at": "q = (1/17, 1/17, 1/5)", "equivalent_wavevectors": 12, "frequency_cm-1": 76, "speed_km_per_s": 5.7, "lifetime_ps": 20, "percent_of_heat": 1.4}, {"branch": 2, "at": "q = (2/17, 1/17, 1/5)", "equivalent_wavevectors": 24, "frequency_cm-1": 67, "speed_km_per_s": 3.6, "lifetime_ps": 26, "percent_of_heat": 1.3}], "heat_capacity_weighted_anharmonic_linewidth_percent_of_frequency": 0.82, "cubic_forces_at_classical_thermal_displacements_percent_of_harmonic": 15, "four_phonon_percent_of_heat_carrying_phonons_scattering": 7, "tunnelling_percent_of_conductivity": 1}, "ground_state": {"method": "r²SCAN", "program": "dft", "energy_above_hull_meV_per_atom": 0, "magnetic_order": "none"}, "notes_on_the_results": {"notes": ["The conductivity would be 10% higher without four-phonon scattering, and 3% lower in the relaxation-time approximation.", "Our own correction for the longest sound waves, which phono3py's mesh samples poorly, gives 8% of the conductivity.", "By the fitted force constants, the lowest optical mode at Γ is 55 cm⁻¹, moving the atoms mostly perpendicular to c, with 62% of its kinetic energy on Nb and 38% on S; and the lowest mode of the waves that double the cell, at A, is 37 cm⁻¹, moving the atoms mostly perpendicular to c, with 55% of its kinetic energy on Nb and 36% on S. Under 40 cm⁻¹ the fit can be off by tens of cm⁻¹, and can hide a weak instability. A mode can be low because its atoms are heavy, so these shares needn't show which atom is held most loosely.", "A separate calculation of its harmonic spectrum, by frozen waves, found no imaginary mode at its own wavevectors.", "The remaining notes are on the crystal's structure and ground state.", "At its size, the gap in r²SCAN is typically 20 to 40% too narrow, by our tests, and can be under half the real one."]}, "run_times": {"this_property": ["Drawing of randomly displaced supercells: 1 s on 4 vCPUs (AMD EPYC).", "r²SCAN single point, 60 runs: from 7 s (40 atoms, 12 k-points) to 16 s (40 atoms, 20 k-points) on 16 vCPUs (AMD EPYC), summing to 10 min.", "r²SCAN single point, 22 runs: from 12 s (24 atoms, 18 k-points) to 22 s (32 atoms, 15 k-points) on 4 vCPUs (AMD EPYC), summing to 5.9 min.", "r²SCAN DFPT permittivity and Born charges with their ground state (8 atoms, 128 k-points, further k-points of its own for the field's response): 25 s on 4 vCPUs (AMD EPYC).", "phono3py and FourPhonon, phonon Boltzmann transport with three-phonon scattering and randomly sampled four-phonon processes, after a fit of force constants to given forces (8 atoms, 1,445 three-phonon q-points): 4.4 min on 16 vCPUs (Intel Xeon).", "Together these used 4.4 vCPU-hours."]}}